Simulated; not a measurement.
{"formula": "Co5Ga3", "space_group": "Cmmm", "property": "magnetic ground state among collinear orders", "method": {"name": "r²SCAN", "program": "dft", "known_error": "On metals of V to Ni other than oxides and halides in our tests, it told rightly whether a magnet has a net moment or is an antiferromagnet in 82 of 96, made strong magnets' net moments 14% too large on average, and gave moments to 13 of 22 that have no magnetic order. Its competing phases and elements may have used one too. Put on one zero, their energies agreed within 0.13 meV per atom in nine of ten, but about one magnetic run in fifty ended in another state."}, "notes": ["The moments are spins alone, and a site's is that within a sphere whose radius is about 0.4 of its atom's shortest bond.", "A label such as Co1 counts that element's sites, in the structure's order.", "The polarisation is averaged over about 0.1 eV.", "Moments that are too large can reverse the polarisation's sign, as they do in iron.", "r²SCAN puts the magnetic metals Cr, Fe and Co too low in energy beside many of their compounds, so one that has been made can seem unstable, most of all where that element is among its competing phases.", "In our tests r²SCAN made most magnetic metals' net moments too large, a few by over half. A weak moment can be several times too large, and even a large one may not be real."], "caution": "Some of these results are doubtful; see the notes after them.", "values": {"magnetic_order": "ferromagnetic", "kind_of_order_is_decided_in_this_method": true, "net_moment_μB_per_formula_unit": 6.06, "magnetisation_T": 0.76, "site_moments_μB": {"Co1": 2.21, "Co2": 1.09, "Co3": 1.17, "Ga1": -0.04, "Ga2": -0.04}, "spin_polarisation_at_fermi_level_percent": 43, "list_of_orders": [{"order": "parallel spins", "energy_meV_per_magnetic_atom": 0}, {"order": "spins opposed in none of the Co1–Co3 pairs at 2.45 Å, 1/4 of the Co1–Co2 pairs at 2.47 Å and none of the Co3–Co3 pairs at 2.79 Å", "energy_meV_per_magnetic_atom": 44}, {"order": "spins opposed in half of the Co1–Co3 pairs at 2.45 Å, none of the Co1–Co2 pairs at 2.47 Å and all of the Co3–Co3 pairs at 2.79 Å", "energy_meV_per_magnetic_atom": 48}, {"order": "spins opposed in all of the Co1–Co3 pairs at 2.45 Å, all of the Co1–Co2 pairs at 2.47 Å and none of the Co3–Co3 pairs at 2.79 Å (0.6 to 1.7 μB on Co)", "energy_meV_per_magnetic_atom": 178}]}, "structure": {"cell": {"a": 5.695, "b": 8.074, "c": 4.028}, "sites": [["Co", "2a", 0, 0, 0], ["Co", "4e", 0.25, 0.25, 0], ["Co", "4h", 0.2449, 0, 0.5], ["Ga", "2b", 0.5, 0, 0], ["Ga", "4j", 0, 0.2472, 0.5]], "relaxed_in": "r²SCAN", "starting_structure": "a calculated one from the Alexandria database"}, "ground_state": {"method": "r²SCAN", "program": "dft", "energy_above_hull_meV_per_atom": 4}, "notes_on_the_results": {"notes": ["By their coarse meshes of k-points, the list's energies can be several meV off.", "This is the lowest state found from 18 collinear starts. The list's distances and energies, per Co, are from rougher runs with fewer k-points, on the structure relaxed from parallel spins. With the two compared states relaxed and with the full k-points, the best other state lies 39 meV per Co higher. The list leaves out further states, from +61 up."]}}